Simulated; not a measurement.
{"formula": "SrSF", "space_group": "Cmce", "property": "Seebeck coefficient against doping and temperature", "of": {"carriers": "holes"}, "method": {"name": "Boltzmann equation at a constant relaxation time, on HSE06's bands with spin–orbit coupling, as our own script fitted them to its levels and r²SCAN's", "program": "The DFT code and BoltzTraP2 26.3.1", "known_error": "In our only tests with gaps over 1 eV in r²SCAN, on three oxides and TiCoSb, whose gaps reach 2.2 eV, it fell short of all 14 measured coefficients, typically by a third."}, "notes": ["BoltzTraP2 interpolated the bands from 646 k-points that symmetry leaves distinct, and misses further points near the edges by about 2 meV.", "Each mass is that of one parabolic band with as many holes and the same conductivity or Seebeck coefficient.", "While one sign of carrier conducts, the coefficient depends on how the relaxation time changes with energy, and not on its length. The second set of values has scattering in proportion to the density of states, which in doped crystals missed measurements by more, nearly always falling short, and sometimes had the wrong sign.", "The highest power factor is sought among the dopings of 10¹⁷ to 10²¹ per cm³ that give the coefficient the carriers' own sign, and leave the Fermi level within 0.5 eV of the gap.", "Doping only moves the Fermi level in the static crystal's bands, which is crude at 10²¹ per cm³. Phonon drag and polarons are left out, and whether the crystal can be so doped or so heated isn't calculated.", "The remaining notes are on the crystal's structure and ground state.", "The gap in r²SCAN is typically 20 to 30% too narrow, by our tests."], "caution": "Some of these results are doubtful; see the notes after them.", "values": {"net_doping_per_cm3": [1e+18, 1e+19, 1e+20, 1e+21], "seebeck_coefficient_microvolt_per_K": {"300 K": [547, 349, 154, 23], "600 K": [609, 411, 213, 45], "900 K": [644, 446, 248, 67]}, "seebeck_coefficient_with_scattering_by_density_of_states_microvolt_per_K": {"300 K": [535, 338, 148, 19], "600 K": [602, 404, 207, 38], "900 K": [637, 438, 241, 57]}, "seebeck_coefficient_by_axis_microvolt_per_K": {"a": {"300 K": [468, 270, 79, 11], "600 K": [531, 333, 137, 22], "900 K": [570, 372, 176, 38]}, "b": {"300 K": [547, 349, 154, 23], "600 K": [609, 410, 213, 45], "900 K": [644, 446, 248, 67]}, "c": {"300 K": [548, 350, 154, 22], "600 K": [610, 411, 214, 45], "900 K": [645, 446, 248, 67]}}, "conductivity_over_relaxation_time_1e18_per_ohm_m_s": {"300 K": [0.038, 0.38, 3.7, 33], "600 K": [0.037, 0.37, 3.6, 33], "900 K": [0.036, 0.36, 3.5, 32]}, "conductivity_over_relaxation_time_by_axis_1e18_per_ohm_m_s": {"a": {"300 K": [0.00021, 0.002, 0.013, 0.024], "600 K": [0.00011, 0.0011, 0.0084, 0.024], "900 K": [7.4e-05, 0.00073, 0.0062, 0.024]}, "b": {"300 K": [0.057, 0.57, 5.6, 50], "600 K": [0.055, 0.55, 5.5, 49], "900 K": [0.054, 0.54, 5.3, 48]}, "c": {"300 K": [0.056, 0.56, 5.5, 49], "600 K": [0.055, 0.55, 5.4, 49], "900 K": [0.053, 0.53, 5.3, 48]}}, "fermi_level_below_the_valence_band_top_eV": {"300 K": [-0.11, -0.05, 0.03, 0.31], "600 K": [-0.26, -0.14, 0.0, 0.3], "900 K": [-0.42, -0.24, -0.05, 0.3]}, "conductivity_mass_in_electron_masses": {"300 K": [0.75, 0.75, 0.76, 0.85], "600 K": [0.77, 0.77, 0.78, 0.86], "900 K": [0.79, 0.79, 0.8, 0.88]}, "seebeck_mass_in_electron_masses": {"300 K": [1.5, 1.5, 1.4, 0.75], "600 K": [1.2, 1.2, 1.2, 0.76], "900 K": [1.1, 1.1, 1.0, 0.76]}, "highest_power_factor_over_relaxation_time_1e10_W_per_m_K2_s": {"300 K": 8.9, "600 K": 17, "900 K": 25}, "doping_at_that_power_factor_per_cm3": {"300 K": 9e+19, "600 K": 2e+20, "900 K": 3e+20}, "seebeck_coefficient_at_that_power_factor_microvolt_per_K": {"300 K": 166, "600 K": 168, "900 K": 170}, "gap_of_these_bands_eV": 2.72}, "structure": {"cell": {"a": 13.201, "b": 6.047, "c": 6.042}, "sites": [["Sr", "8d", 0.1489, 0, 0], ["S", "8f", 0, 0.1234, 0.3766], ["F", "8e", 0.25, 0.2573, 0.25]], "relaxed_in": "r²SCAN", "starting_structure": "a calculated one from the Alexandria database"}, "ground_state": {"method": "r²SCAN", "program": "dft", "energy_above_hull_meV_per_atom": 13, "magnetic_order": "none"}, "notes_on_the_results": {"notes": ["The bands are r²SCAN's, corrected by a fit to HSE06's own levels at 38 k-points. Near the edges the fit misses a point that is left out of it by about 2 meV, on average.", "The bands have a gap of 2.72 eV, against a gap of 2.00 eV in r²SCAN with spin–orbit coupling.", "Within 0.3 eV of their top, the valence bands have maxima at the zone-boundary point k = (1, 0, 0) (one valley). Here k is in the reciprocal axes of the conventional cell. Valleys with a barrier of under 15 meV between them count as one.", "The values without an axis are for grains of all orientations side by side. It can conduct under 5% as well along a as it does at best, so the coefficient there is of little use."]}, "run_times": {"this_property": ["r²SCAN+SOC single point with band energies, 9 runs (12 atoms, 36 k-points): from 9 s (bands at 8 k-points) to 41 s (bands at 129 k-points) on 16 vCPUs (AMD EPYC), summing to 3.8 min.", "Gaussian-process model of a hybrid's correction to the bands, 3 runs: 1 to 2 s each on 4 vCPUs (Intel Xeon), summing to 4 s.", "HSE06+SOC single point with band energies, 2 runs (12 atoms, 3×3×3 k-mesh, light settings): 61 s (bands at 18 k-points) and 76 s (bands at 12 k-points) on 16 vCPUs (AMD EPYC).", "BoltzTraP2, band interpolation and Boltzmann transport (12 atoms, 4 bands, 646 irreducible k-points): 11 s on 4 vCPUs (Intel Xeon).", "BoltzTraP2, band interpolation and search for valleys (12 atoms, 4 bands, 646 irreducible k-points): 10 s on 4 vCPUs (Intel Xeon).", "Together these used 98 vCPU-minutes."]}}